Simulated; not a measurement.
{"formula": "Ba2CdUS5", "space_group": "Cmc2_1", "property": "magnetic ground state among collinear orders", "method": {"name": "r²SCAN+rVV10", "program": "dft", "known_error": "On compounds of Ce, Yb and the actinides in our tests, it told rightly whether a magnet has a net moment or is an antiferromagnet in 29 of 41, and gave moments to 30 of 43 that have no magnetic order. Its competing phases and elements may have used any of our builds. Put on one zero, their energies agreed within 0.13 meV per atom in nine of ten, but about one magnetic run in fifty ended in another state."}, "notes": ["The moments are spins alone, and a site's is that within a sphere whose radius is about 0.4 of its atom's shortest bond.", "A label such as S1 counts that element's sites, in the structure's order.", "The values with spin–orbit coupling rest on a further run, with no atom moved and the spins started along c. All the others leave it out. A small change in an actinide's spin doesn't show that the coupling matters little.", "A partly filled 5f shell has several states in r²SCAN, and a calculation can end in one that is up to 0.1 eV per atom above the lowest, with another gap and another ranking of the magnetic orders.", "The moments on uranium are the spins alone, without the orbital moment, which opposes the spin and is usually as large or larger. The real moments on uranium, and their order, may be quite different, or they may vanish.", "r²SCAN puts the filled 5f levels of uranium too high and the empty ones too low, so the real gap may be much wider than r²SCAN's.", "With spin–orbit coupling a gap in r²SCAN+rVV10 is usually too narrow, so it needn't be nearer the real one than the gap without."], "caution": "Some of these results are doubtful; see the notes after them.", "structure": {"cell": {"a": 4.196, "b": 17.789, "c": 12.864}, "sites": [["Ba", "4a", 0, 0.1093, 0], ["Ba", "4a", 0, 0.1286, 0.3771], ["Cd", "4a", 0, 0.4578, 0.2377], ["U", "4a", 0, 0.2073, 0.673], ["S", "4a", 0, 0.0569, 0.6315], ["S", "4a", 0, 0.2867, 0.0358], ["S", "4a", 0, 0.3079, 0.3131], ["S", "4a", 0, 0.3553, 0.685], ["S", "4a", 0, 0.4952, 0.9159]], "relaxed_in": "r²SCAN+rVV10", "starting_structure": "a calculated one from the Alexandria database"}, "values": {"magnetic_order": "ferromagnetic", "kind_of_order_is_decided_in_this_method": false, "net_moment_μB_per_formula_unit": 2.0, "magnetisation_T": 0.097, "site_moments_μB": {"U": 1.89, "S1": -0.04, "S2": -0.04, "S3": -0.04, "S4": -0.04}, "with_spin_orbit": {"sizes_of_spin_moments_μB": {"U": 1.75}, "net_spin_moment_μB_per_formula_unit": 1.87}, "without_it_on_the_same_k_points": {"sizes_of_spin_moments_μB": {"U": 1.89}, "net_spin_moment_μB_per_formula_unit": 2.0}, "list_of_orders": [{"order": "parallel spins", "energy_meV_per_magnetic_atom": 0}, {"order": "spins opposed in none of the U–U pairs at 4.20 Å, none at 6.93 Å and all at 9.14 Å", "energy_meV_per_magnetic_atom": 0.1}, {"order": "spins opposed in half of the U–U pairs at 4.20 Å, 1/4 at 6.93 Å and 1/4 at 9.14 Å", "energy_meV_per_magnetic_atom": 1.9}, {"order": "spins opposed in all of the U–U pairs at 4.20 Å, half at 6.93 Å and half at 9.14 Å", "energy_meV_per_magnetic_atom": 8.0}]}, "ground_state": {"method": "r²SCAN+rVV10", "program": "dft", "energy_above_hull_meV_per_atom": 2}, "notes_on_the_results": {"notes": ["By their coarse meshes of k-points, the list's energies can be several meV off.", "The magnetic order is undecided, since the lowest states are too close to rank with confidence. One of them has opposed spins and no net moment, and the values are for another.", "This is the lowest state found from nine collinear starts. The list's distances and energies, per U, are from rougher runs with fewer k-points, on the structure relaxed from parallel spins. With the full k-points, and relaxed only where that promised a gain, the best other state lies 0.1 meV per U higher. In the rougher runs, an opposed order at +1.9 meV per U has a gap in r²SCAN+rVV10 that is 0.43 eV wider than parallel spins'. The list leaves out further states, from +16.9 up."]}}